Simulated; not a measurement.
{"formula": "Ca4Pu3RuN8", "space_group": "R-3m", "property": "Bader charges", "method": {"name": "r²SCAN, with Bader's analysis of the density", "program": "our DFT code", "known_error": "In our tests on over 100 crystals, our DFT code's and VASP's mean charges of an element differed by 0.01 e in the median, and by about 0.3 e at most, in perchlorates, where our DFT code's match a calculation with all the electrons."}, "notes": ["Sites are numbered by element in the order of the structure's list, and are given only where an element's atoms differ by 0.05 e or more.", "A Bader charge is not an oxidation state: in a salt it's usually smaller, and in an alloy it also counts how the atoms share the space.", "Our own script averages the atoms' charges, and gives any maximum of the density on a bond between two like atoms of a non-metal or metalloid to those atoms.", "Electrons between the atoms, as in an electride, count as an atom's unless the density has a maximum there.", "The values leave out spin–orbit coupling.", "The remaining notes are on the crystal's structure and ground state.", "A partly filled 5f shell has several states in r²SCAN, and a calculation can end in one that is up to 0.1 eV per atom above the lowest, with another gap and another ranking of the magnetic orders. In our tests, r²SCAN's volumes for metals with moments on plutonium ran from 6% too small to 10% too large.", "The ground state's moments on plutonium are the spins alone, without the orbital moments that spin–orbit coupling brings. The real moments on plutonium, and their order, may be quite different, and in many such metals they vanish.", "DFT can miss strong correlation in the 5f bands of plutonium, so the real states at the Fermi level may be quite different.", "r²SCAN can give a metal moments that are too large, or that the real one lacks, and can choose the wrong order."], "values": {"mean_charges_e": {"Ca": 1.44, "Pu": 1.99, "Ru": 0.98, "N": -1.59}, "charges_of_unlike_sites_e": {"N1": -1.69, "N2": -1.56}, "mean_basin_volumes_Å3": {"Ca": 11.9, "Pu": 15.9, "Ru": 15.0, "N": 14.0}}, "structure": {"cell": {"a": 6.754, "c": 16.893}, "sites": [["Ca", "3a", 0, 0, 0], ["Ca", "9e", 0.5, 0, 0], ["Pu", "9d", 0.5, 0, 0.5], ["Ru", "3b", 0, 0, 0.5], ["N", "6c", 0, 0, 0.2417], ["N", "18h", 0.1672, 0.8328, 0.094]], "relaxed_in": "r²SCAN", "starting_structure": "a calculated one from the Alexandria database"}, "ground_state": {"method": "r²SCAN", "program": "our DFT code", "energy_above_hull_meV_per_atom": 36, "magnetic_order": "ferrimagnetic"}, "notes_on_the_results": {"notes": ["The remaining notes are on the crystal's structure and ground state.", "Spin–orbit coupling takes the ground state's density of states at the Fermi level from 0.24 to 0.12 per eV per atom."]}, "run_times": {"this_property": ["Our DFT code, r²SCAN single point with Bader charges (16 atoms, 1,024 k-points, spin-polarised): 78 s on 16 vCPUs (Intel Xeon)."]}}